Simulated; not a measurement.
{"formula": "Ca2MnTiO6", "space_group": "I4/m", "property": "magnetic ordering temperature, exchange couplings and magnons", "method": {"name": "r²SCAN+U (U = 1.7 eV on Mn and 1.4 eV on Ti) fit to collinear orders' energies, with a classical Monte Carlo", "program": "The DFT code and UppASD 6.0.2", "known_error": "On oxides and fluorides with a U it was mostly too low, and came within a quarter of the measured ordering temperature for 7 of 9 in our first test but only 1 of 11 in a second, where it gave 0.1 to 2 times the measured one, and it was far too high for a ferromagnetic iodide."}, "notes": ["The couplings are from the energies of collinear orders, with the relaxed crystal held. 20 runs were made, in cells of up to 40 atoms. The k-meshes have 18 to 60 points.", "The magnons are from linear spin-wave theory without anisotropy.", "The Curie–Weiss temperature is much rougher than an ordering temperature, and can have the wrong sign where couplings compete.", "A coupling's neighbours are the number of such pairs that an atom of its first site has, on average.", "With the same couplings, quantum spins S would have mean-field and Curie–Weiss temperatures (S + 1)/S times as large as these classical ones.", "With a U the couplings and magnons may still be too strong. Classical spins order too low, which can hide that in the temperature.", "The remaining notes are on the crystal's structure and ground state.", "A real form can lie above another if it is made at high pressure or temperature. DFT can also misrank two forms, as r²SCAN puts rutile above anatase, and hcp Co above bcc.", "In our tests on oxides, the gap in r²SCAN with a U missed measured ones by 0.5 eV on average, and was about as often too wide as too narrow.", "r²SCAN+U can choose the wrong magnetic order, or give one to a crystal that really has none."], "caution": "Some of these results are doubtful; see the notes after them.", "values": {"neel_temperature_K": 30, "mean_field_temperature_K": 42, "curie_weiss_temperature_K": -77, "model_keeps_the_order": true, "magnon_bandwidth_meV": 9.2, "fastest_magnon_speed_km_per_s": 5.3, "slowest_magnon_speed_km_per_s": 3.1, "mean_spins_with_what_they_induce_μB": {"Mn": 3.0}, "chief_couplings": [{"pair": "Mn–Mn", "distance_Å": 5.29, "neighbours": 4, "spins": "parallel", "J_meV": -0.97}, {"pair": "Mn–Mn", "distance_Å": 5.36, "neighbours": 8, "spins": "opposed", "J_meV": -1.92}, {"pair": "Mn–Mn", "distance_Å": 7.49, "neighbours": 4, "spins": "parallel", "J_meV": 0.07}, {"pair": "Mn–Mn", "distance_Å": 7.66, "neighbours": 2, "spins": "parallel", "J_meV": -0.41}]}, "structure": {"cell": {"a": 5.294, "c": 7.662}, "sites": [["Ca", "4d", 0, 0.5, 0.25], ["Mn", "2a", 0, 0, 0], ["Ti", "2b", 0, 0, 0.5], ["O", "4e", 0, 0, 0.2463], ["O", "8h", 0.1928, 0.2999, 0]], "relaxed_in": "r²SCAN+U (U = 1.7 eV on Mn and 1.4 eV on Ti)", "starting_structure": "a calculated one from the Open Quantum Materials Database"}, "ground_state": {"method": "r²SCAN+U", "program": "dft", "energy_above_hull_meV_per_atom": 13, "magnetic_order": "antiferromagnetic"}, "notes_on_the_results": {"notes": ["They are fitted to E = −Σ J e·e over pairs of unit vectors, so a positive J favours parallel spins. There are 7 couplings, out to 9.3 Å, which take in those of longer bonds. Of the couplings, 3 are too small to tell from none, and taken as none. The fit misses the energies by 0.08 meV per spin, where those energies span 15 meV per spin.", "All of one atom's couplings add up to: Mn +10.9 meV. In such a sum each counts as positive where it favours this order. In the model, parallel spins lie 15 meV per spin above this order, with the structure held.", "In the model this order is stable against every small turn, so no spiral, canting or other order lies lower.", "Couplings that oppose this order cancel 30% of those that favour it. The Monte Carlo's figure is sensitive to errors in that share.", "The remaining notes are on the crystal's structure and ground state.", "The crystal lies 13 meV per atom above another structure of this formula, one from the Materials Project in space group P2_1/c."]}, "run_times": {"this_property": ["r²SCAN+U single point, 6 runs (spin-polarised): from 7 s (20 atoms, 36 k-points) to 21 s (20 atoms, 45 k-points) on 4 vCPUs, summing to 89 s.", "r²SCAN+U single point, 14 runs (spin-polarised): from 9 s to 61 s (both of those: 40 atoms, 24 k-points) on 16 vCPUs (Intel Xeon), summing to 4.4 min.", "UppASD, classical Heisenberg Monte Carlo temperature scan with the model's ground state and spin waves (2 spins and 18 couplings per cell, supercells of some thousands of spins): 16 s on 16 vCPUs (AMD EPYC).", "Together these used 81 vCPU-minutes."]}}